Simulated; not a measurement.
{"formula": "TlS3Br", "space_group": "P-1", "property": "relaxed structure and formation energy", "method": {"name": "r²SCAN+rVV10", "program": "our DFT code", "known_error": "On layered crystals in our tests, it missed measured formation enthalpies by 0.08 eV per atom and volumes by 1.9% on average. Its competing phases and elements may have used any of our builds. Put on one zero, their energies agreed within 0.13 meV per atom in nine of ten, but about one magnetic run in fifty ended in another state."}, "notes": ["The values with spin–orbit coupling rest on a further run, with no atom moved. All the others leave it out. In our tests on six compounds, our DFT code and VASP differed by 0.01 eV per atom on average in the coupling's effect on the formation energy.", "The hull is built from a list of measured and predicted phases of these elements, in the same method. Most of those were relaxed by a learned potential and then loosely by DFT, which in a few left the potential's cell as it was.", "Without spin–orbit coupling, which lowers free atoms of Tl, Pb, Bi and Po, the cohesive energy is too high.", "A label such as S1 counts that element's sites, in the structure's order.", "Without spin–orbit coupling, the gap in r²SCAN+rVV10 of a halide of Tl or Pb is typically about 10% too narrow."], "caution": "Some of these results are doubtful; see the notes after them.", "structure": {"cell": {"a": 4.392, "b": 4.667, "c": 14.084, "alpha": 95.44, "beta": 82.48, "gamma": 90.75}, "sites": [["Tl", "2i", 0.2984, 0.2124, 0.3699], ["S", "2i", 0.2335, 0.6535, 0.0796], ["S", "2i", 0.1201, 1.0691, 0.8637], ["S", "2i", 0.5232, 0.6634, 0.1846], ["Br", "2i", 0.2099, 0.2734, 0.5935]], "relaxed_in": "r²SCAN+rVV10", "before_relaxation": {"source": "a calculated one from the Alexandria database", "space_group": "P-1", "cell": {"a": 4.433, "b": 4.938, "c": 15.94, "alpha": 91.79, "beta": 90.93, "gamma": 90.08}, "sites": [["Tl", "2i", 0.2443, 0.2375, 0.3925], ["S", "2i", 0.0244, 0.7623, 0.1038], ["S", "2i", 0.3067, 0.9804, 0.8508], ["S", "2i", 0.3619, 0.7711, 0.196], ["Br", "2i", 0.2525, 0.2572, 0.5911]]}}, "values": {"formation_energy_eV_per_atom": -0.347, "energy_above_hull_meV_per_atom": 35, "cohesive_energy_eV_per_atom": 2.96, "band_gap_eV": 1.79, "gap_is_direct": false, "least_direct_gap_eV": 1.94, "density_g_per_cm3": 4.44, "volume_Å3_per_atom": 28.49, "magnetic_order": "none", "formation_energy_with_spin_orbit_eV_per_atom": -0.314, "band_gap_with_spin_orbit_eV": 1.79, "least_direct_gap_with_spin_orbit_eV": 1.93, "dimensions_of_bonding": 2, "is_polar": false, "nearest_neighbours_Å": {"S–S": 2.06, "Tl–Br": 3.11}, "neighbours": {"Tl": "5 Br at 3.11 to 3.27 Å", "S1": "2 S at 2.06 and 2.07 Å (105° apart)", "S2": "2 S at 2.06 and 2.08 Å (104° apart)", "S3": "2 S at 2.07 and 2.08 Å (104° apart)", "Br": "5 Tl at 3.11 to 3.27 Å"}, "shortest_distances_of_other_pairs_Å": {"Tl–S": 3.53}, "lowest_mixture_of_other_formulas": [{"formula": "S", "share_of_atoms": 0.6}, {"formula": "TlBr", "space_group": "Pm-3m", "share_of_atoms": 0.4, "formation_energy_eV_per_atom": -0.954, "structure_is_from": "the Materials Project"}], "energy_above_that_mixture_meV_per_atom": 35}, "notes_on_the_results": {"notes": ["DFT reaches this structure both by itself and after a learned potential has taken the relaxation's first steps. No distortion of lower symmetry was looked for, except any that an order of spins or orbitals brings, so the crystal may be unstable against one.", "The crystal's relaxation moved far from the starting structure.", "Through its 5 Br, Tl shares edges with 8 Tl, and corners with 4 Tl (Tl–Br–Tl 162°). That count leaves out S.", "The strongest bonds, judged by their lengths, form layers and chains, and the shortest contact between those is S–S at 3.27 Å. That joins two of one kind of part, and not parts of different kinds.", "The formation energy is relative to hcp Tl, orthorhombic S₈ and solid Br₂.", "No moments survive from a start with parallel spins.", "The band gap is indirect, from a point near k = (0, 0.45, 0.35) to a point near k = (0.43, −0.02, 0.28). The least direct gap lies at a point near k = (0.46, 0, 0.24). Here k is in the reciprocal axes of the conventional cell."]}, "run_times": {"relaxation_and_ground_state": ["The learned potential PET-MAD, first guess at the structure, which DFT may not use (10 atoms): 20 s on 4 vCPUs (AMD EPYC).", "Our DFT code, r²SCAN+rVV10 single point, 2 runs (10 atoms, spin-polarised): 5 s (36 k-points) and 5 s (32 k-points) on 16 vCPUs (AMD EPYC).", "Our DFT code, r²SCAN+rVV10 single point (10 atoms, 24 k-points): 7 s on 4 vCPUs (Intel Xeon).", "Our DFT code, r²SCAN+rVV10 relaxation, 5 runs (10 atoms): from 5 s (18 k-points, 10 steps) to 13 s (160 k-points, 2 steps) on 16 vCPUs, summing to 43 s.", "Our DFT code, r²SCAN+rVV10 single point with band energies, 3 runs (10 atoms, 36 k-points): from 5 s (bands at 46 k-points) to 8 s (bands at 135 k-points) on 16 vCPUs (AMD EPYC), summing to 18 s.", "Our DFT code, r²SCAN+rVV10 single point with band energies (10 atoms, 36 k-points, bands at 25 k-points): 10 s on 4 vCPUs (Intel Xeon).", "Our DFT code, r²SCAN+rVV10+SOC single point with band energies (10 atoms, 24 k-points, bands at 16 k-points): 5 s on 16 vCPUs (AMD EPYC).", "Together these used 23 vCPU-minutes."]}}